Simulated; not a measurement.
{"material": "amorphous SiO₂/largely crystalline HfO₂ with an oxide layer of 50% Al and 50% Bi", "family": "dipole layers between amorphous silica and largely crystalline hafnia", "design": {"dopant": "Bi", "codopant": "Al", "share": 50}, "added_cations_1e14_per_cm2": {"Al": 3.63, "Bi": 3.63}, "method": "Learned potentials made this structure. NEP89 quenched the two films, and PET-MAD relaxed them, and then, with every mass set to 25 u, melted the middle of the stack at 5000 K, held it at 3200 K for 4.5 ps, cooled it to 1400 K in 9 ps and then to 100 K, and relaxed it. r²SCAN at 500 eV (PAW, Γ point, dipole correction) then relaxed it for up to 12 steps, towards 0.12 eV/Å. Atoms tagged 0 stayed where the potentials put them, and those tagged 2 moved as one body. The undoped stacks' and crystalline oxides' values were calculated beforehand in the DFT code, with the same PAW files. A threshold shift is the vacuum step of a blank, which is the same stack with a layer of HfO₂, less this stack's.", "check_against_measurements": "This method missed its check: for six elements, differences between mean shifts were 0.32 V off, where 0.25 was allowed and predicting no change gives 0.44. That supports a large change's direction, and not its size. The other quantities are unchecked. Measured with Al alone, in other stacks: +40 mV for each 10¹⁴/cm² (Suarez-Segovia et al., IEEE Electron Device Letters), and +0.12 V for 0.56 nm of its oxide (Zheng et al., IEEE Transactions on Electron Devices, 2022). No measured shift was compared for Bi.", "limits": "There is no silicon channel, gate metal or fixed charge, and the layer was put at the interface by hand. The potentials have no explicit long-range electrostatics. PET-MAD's energies favour large dipoles more than r²SCAN's do, so it probably exaggerates differences between layers. The slab's free faces can set its gap. The melt's height is fixed by an assumed volume for each oxide, which the added thickness mostly repeats.", "note": "This is one small glass. Its step scatters from glass to glass by 0.6 to 1.2 V, depending on the layer, so only the mean of many is a prediction. A state's shares are as the DFT code divides it among the atoms, and another division would give other shares.", "zero_of_the_shifts": "The blank only adds HfO₂ to HfO₂, which should shift nothing, yet its vacuum step lies 0.26 ± 0.05 V from that of the stack with no layer, for an unknown cause. So the zero of these shifts is unsure by about that much, and those from the blank were mostly more negative than the measured ones.", "threshold_shift_of_all_cells_V": {"mean": -0.333, "standard_error": 0.073, "cells": 126, "mean_from_the_stack_with_no_layer": -0.07}, "r2SCAN": {"vacuum_step_hafnia_less_silica_eV": -0.528, "slab_gap_eV": 3.521, "highest_filled_state_shares": {"O": 0.95, "Si": 0.0, "Hf": 0.05, "Bi": 0.0, "Al": 0.0}, "lowest_empty_state_shares": {"O": 0.44, "Si": 0.01, "Hf": 0.03, "Bi": 0.51, "Al": 0.01}, "threshold_shift_V": -1.327, "largest_force_left_eV_per_angstrom": 0.162, "dopants": {"Al": {"effective_coordination_number": 3.98, "oxygen_bond_angstrom": 1.764, "share_of_its_oxygens_on_Si": 0.19, "share_of_its_oxygens_on_Hf": 0.75}, "Bi": {"effective_coordination_number": 2.96, "oxygen_bond_angstrom": 2.139, "share_of_its_oxygens_on_Si": 0.18, "share_of_its_oxygens_on_Hf": 0.82}}, "Si_O_Si_bridges": 45, "oxygens_on_one_Si": 6, "O_O_bonds": 0}, "structure_from_the_learned_potentials": {"cell_angstrom": [10.5, 10.5, 29.0], "elements": "O O O O O O O O O O Si O O Si O Si O Si Si Si O O Si O Si Si O O O O O O O O O Si Si Si Si O O O O Si Si Si Si O O O O O O Si O Si Si Si O Si Si O O O Si O O O O O O O Hf O O Hf O O O Hf Hf O Hf O Hf Hf Hf Hf O Hf O O Hf O O O Hf Hf Hf O O O O O O O O O O O O Hf Hf O Hf Hf O O O Hf O O Hf O O O O O Hf O O O O O O Hf O O Hf O O O O Hf O Bi O O O Al Al O O Al O Bi O O O O Al Bi O Bi", "tags": "00000010100110011001011100111000000101111111001101010010101110101011111111121122221111221121212211222221111222121122121111112121212212212211222211111111111111111111", "positions_angstrom": [[5.554, 1.892, 6.19], [6.562, 4.452, 5.682], [10.26, 9.547, 7.628], [0.335, 1.472, 8.746], [4.855, 10.169, 7.555], [3.696, 0.195, 5.214], [9.843, 4.45, 11.633], [0.95, 10.071, 5.301], [1.9, 9.129, 12.375], [6.982, 8.707, 7.656], [5.445, 3.518, 6.485], [3.522, 8.016, 13.932], [2.013, 1.057, 11.813], [2.313, 3.588, 6.118], [0.058, 5.784, 7.893], [3.618, 7.04, 9.598], [1.751, 5.49, 12.119], [0.138, 5.9, 6.279], [1.889, 1.726, 8.35], [3.431, 8.602, 12.416], [4.656, 7.613, 8.46], [2.154, 7.056, 8.891], [3.153, 8.719, 15.42], [8.102, 3.802, 9.553], [2.177, 0.62, 5.674], [10.296, 10.442, 8.956], [7.286, 4.079, 12.014], [8.605, 2.806, 16.166], [8.848, 2.074, 11.403], [8.821, 9.131, 5.597], [3.919, 3.954, 6.027], [5.776, 3.847, 8.074], [0.394, 7.495, 5.929], [2.238, 0.575, 7.283], [6.264, 9.827, 5.414], [5.641, 10.408, 11.282], [7.304, 8.705, 6.042], [3.255, 1.8, 11.058], [0.911, 6.044, 9.2], [10.103, 6.727, 13.065], [8.871, 0.001, 9.747], [6.394, 5.643, 10.137], [3.647, 7.859, 11.002], [2.612, 4.731, 10.927], [7.601, 5.665, 6.125], [6.919, 4.729, 8.878], [8.698, 0.491, 11.299], [7.187, 0.064, 11.817], [7.612, 5.646, 7.747], [3.799, 5.522, 10.155], [9.173, 5.46, 5.678], [4.793, 1.295, 11.249], [2.057, 3.175, 7.666], [10.387, 9.056, 6.085], [0.895, 9.844, 10.025], [5.102, 0.3, 6.071], [6.492, 5.493, 11.786], [5.566, 8.991, 8.42], [1.474, 4.611, 9.764], [1.042, 10.238, 11.594], [8.542, 3.62, 11.12], [7.103, 7.134, 5.588], [5.096, 5.356, 12.598], [1.957, 2.213, 5.252], [0.13, 5.872, 11.855], [1.336, 4.87, 5.768], [5.731, 9.586, 9.91], [7.305, 6.688, 12.516], [3.154, 3.34, 11.529], [0.042, 6.665, 10.423], [2.986, 1.632, 9.497], [4.765, 9.592, 12.403], [9.012, 4.788, 16.626], [8.347, 1.244, 20.098], [8.229, 6.917, 20.066], [1.33, 7.175, 22.253], [1.702, 6.034, 18.212], [7.437, 5.144, 17.775], [8.33, 5.809, 23.729], [10.08, 4.51, 23.358], [4.832, 1.926, 22.256], [4.832, 5.806, 23.726], [1.392, 2.777, 18.432], [10.315, 3.95, 18.082], [2.482, 5.847, 16.435], [10.274, 5.277, 19.674], [6.578, 9.759, 23.355], [6.583, 4.513, 23.356], [6.048, 3.686, 15.048], [6.566, 0.832, 19.289], [6.578, 8.286, 21.964], [7.523, 0.521, 17.514], [1.329, 1.924, 22.258], [1.488, 4.257, 20.022], [1.329, 8.615, 23.778], [8.328, 0.557, 23.733], [4.988, 8.011, 18.202], [10.154, 0.31, 19.695], [10.078, 9.76, 23.356], [3.081, 3.036, 21.972], [10.08, 3.036, 21.97], [8.327, 8.616, 23.776], [4.833, 3.366, 23.783], [5.169, 9.834, 19.254], [3.36, 4.789, 14.924], [4.695, 7.017, 20.031], [8.547, 4.253, 20.142], [4.826, 0.557, 23.728], [10.08, 8.286, 21.966], [3.08, 8.287, 21.966], [0.72, 4.942, 15.705], [8.329, 7.174, 22.251], [3.225, 5.506, 19.591], [9.773, 6.596, 17.934], [4.829, 7.174, 22.252], [3.081, 4.51, 23.358], [1.316, 1.621, 20.119], [1.331, 5.805, 23.727], [1.291, 9.601, 19.904], [6.972, 5.224, 19.711], [4.591, 8.634, 16.199], [5.016, 4.431, 19.827], [1.081, 8.048, 18.538], [6.038, 2.475, 18.127], [8.331, 3.367, 23.783], [6.924, 8.023, 17.862], [10.077, 5.757, 21.771], [7.348, 0.774, 14.862], [8.33, 1.924, 22.258], [4.683, 1.684, 20.104], [1.329, 3.364, 23.786], [3.072, 0.508, 21.772], [8.303, 5.704, 15.037], [3.08, 5.759, 21.772], [10.076, 0.508, 21.773], [3.166, 10.467, 19.666], [4.829, 8.614, 23.779], [6.577, 0.508, 21.772], [6.44, 2.138, 16.103], [4.156, 6.213, 17.568], [1.327, 0.556, 23.73], [6.582, 5.758, 21.768], [6.583, 3.037, 21.969], [3.078, 9.762, 23.356], [10.001, 10.419, 12.14], [5.482, 5.56, 14.676], [10.497, 1.243, 17.976], [2.994, 8.747, 18.45], [1.136, 6.987, 20.206], [8.53, 6.915, 13.793], [8.495, 7.723, 18.498], [3.192, 3.785, 18.182], [4.714, 1.278, 15.849], [3.068, 1.075, 16.283], [8.204, 8.481, 14.531], [1.647, 3.6, 14.403], [2.932, 1.119, 18.068], [9.667, 9.082, 18.612], [2.022, 7.74, 16.105], [2.521, 10.182, 15.379], [4.58, 3.001, 18.915], [6.419, 9.444, 14.573], [1.858, 2.374, 16.1], [9.254, 0.772, 16.259]]}, "structure_after_r2SCAN": {"cell_angstrom": [10.5, 10.5, 29.0], "elements": "O O O O O O O O O O Si O O Si O Si O Si Si Si O O Si O Si Si O O O O O O O O O Si Si Si Si O O O O Si Si Si Si O O O O O O Si O Si Si Si O Si Si O O O Si O O O O O O O Hf O O Hf O O O Hf Hf O Hf O Hf Hf Hf Hf O Hf O O Hf O O O Hf Hf Hf O O O O O O O O O O O O Hf Hf O Hf Hf O O O Hf O O Hf O O O O O Hf O O O O O O Hf O O Hf O O O O Hf O Bi O O O Al Al O O Al O Bi O O O O Al Bi O Bi", "tags": "00000010100110011001011100111000000101111111001101010010101110101011111111121122221111221121212211222221111222121122121111112121212212212211222211111111111111111111", "positions_angstrom": [[5.554, 1.892, 6.19], [6.562, 4.452, 5.682], [10.26, 9.547, 7.628], [0.335, 1.472, 8.746], [4.855, 10.169, 7.555], [3.696, 0.195, 5.214], [9.929, 4.287, 11.538], [0.95, 10.071, 5.301], [1.911, 9.114, 12.34], [6.982, 8.707, 7.656], [5.445, 3.518, 6.485], [3.342, 7.639, 13.749], [1.963, 1.053, 11.792], [2.313, 3.588, 6.118], [0.058, 5.784, 7.893], [3.608, 6.995, 9.542], [1.777, 5.377, 12.104], [0.138, 5.9, 6.279], [1.889, 1.726, 8.35], [3.401, 8.469, 12.367], [4.656, 7.613, 8.46], [2.156, 6.99, 8.821], [2.734, 8.163, 15.205], [8.079, 3.763, 9.533], [2.177, 0.62, 5.674], [10.296, 10.442, 8.956], [7.369, 4.148, 12.014], [8.132, 2.199, 15.828], [8.751, 2.016, 11.42], [8.821, 9.131, 5.597], [3.919, 3.954, 6.027], [5.776, 3.847, 8.074], [0.394, 7.495, 5.929], [2.238, 0.575, 7.283], [6.264, 9.827, 5.414], [5.63, 10.245, 11.374], [7.304, 8.705, 6.042], [3.266, 1.724, 11.054], [0.925, 5.994, 9.2], [10.062, 6.44, 13.114], [8.867, -0.013, 9.724], [6.415, 5.648, 10.13], [3.574, 7.843, 10.906], [2.658, 4.67, 10.904], [7.601, 5.665, 6.125], [6.919, 4.729, 8.878], [8.66, 0.428, 11.283], [7.19, -0.048, 11.795], [7.612, 5.646, 7.747], [3.822, 5.489, 10.123], [9.173, 5.46, 5.678], [4.737, 1.113, 11.332], [2.057, 3.175, 7.666], [10.387, 9.056, 6.085], [0.892, 9.82, 10.006], [5.102, 0.3, 6.071], [6.52, 5.528, 11.784], [5.566, 8.991, 8.42], [1.518, 4.565, 9.735], [1.032, 10.205, 11.575], [8.544, 3.57, 11.089], [7.103, 7.134, 5.588], [5.121, 5.309, 12.563], [1.957, 2.213, 5.252], [0.162, 5.724, 11.848], [1.336, 4.87, 5.768], [5.708, 9.529, 9.93], [7.304, 6.761, 12.479], [3.221, 3.276, 11.477], [0.078, 6.589, 10.455], [2.992, 1.579, 9.489], [4.788, 9.36, 12.469], [8.586, 4.141, 16.323], [7.862, 0.562, 19.772], [7.636, 6.271, 19.675], [0.842, 6.454, 21.934], [1.277, 5.379, 17.908], [6.964, 4.496, 17.428], [7.841, 5.089, 23.41], [9.592, 3.789, 23.038], [4.344, 1.205, 21.937], [4.344, 5.086, 23.406], [0.909, 2.101, 18.124], [9.839, 3.289, 17.762], [2.06, 5.183, 16.124], [9.812, 4.592, 19.367], [6.09, 9.038, 23.036], [6.094, 3.793, 23.037], [5.758, 3.036, 14.608], [6.101, 0.139, 18.955], [6.09, 7.566, 21.644], [7.074, -0.218, 17.172], [0.841, 1.204, 21.938], [1.015, 3.57, 19.701], [0.84, 7.894, 23.459], [7.84, -0.164, 23.413], [4.511, 7.335, 17.96], [9.666, -0.381, 19.374], [9.59, 9.04, 23.037], [2.593, 2.315, 21.652], [9.592, 2.316, 21.65], [7.839, 7.895, 23.456], [4.345, 2.646, 23.463], [4.722, 9.133, 18.989], [2.986, 4.089, 14.703], [4.265, 6.28, 19.738], [8.065, 3.584, 19.812], [4.338, -0.164, 23.408], [9.592, 7.565, 21.647], [2.592, 7.567, 21.646], [0.268, 4.321, 15.393], [7.841, 6.454, 21.931], [2.785, 4.785, 19.273], [9.311, 5.917, 17.632], [4.341, 6.454, 21.932], [2.593, 3.789, 23.039], [0.827, 0.928, 19.804], [0.842, 5.085, 23.407], [0.805, 8.928, 19.578], [6.479, 4.523, 19.387], [4.076, 8.156, 16.115], [4.545, 3.689, 19.484], [0.592, 7.362, 18.251], [5.572, 1.764, 17.774], [7.843, 2.646, 23.463], [6.468, 7.434, 17.334], [9.589, 5.037, 21.451], [6.841, 0.037, 14.625], [7.842, 1.203, 21.938], [4.214, 0.984, 19.776], [0.841, 2.643, 23.466], [2.584, -0.212, 21.452], [7.886, 5.278, 14.808], [2.592, 5.038, 21.452], [9.587, -0.213, 21.453], [2.687, 9.779, 19.372], [4.341, 7.894, 23.46], [6.089, -0.212, 21.452], [5.973, 1.484, 15.737], [3.736, 5.543, 17.278], [0.839, -0.165, 23.411], [6.093, 5.038, 21.449], [6.094, 2.316, 21.649], [2.59, 9.041, 23.037], [9.992, 10.395, 12.121], [5.302, 4.971, 14.656], [10.026, 0.565, 17.663], [2.539, 8.007, 18.252], [0.583, 6.301, 19.897], [8.485, 6.624, 13.82], [8.0, 7.045, 18.107], [2.718, 3.105, 17.85], [4.173, 0.82, 15.497], [2.576, 0.485, 16.0], [8.324, 8.065, 14.839], [1.259, 2.981, 14.114], [2.492, 0.47, 17.78], [9.168, 8.392, 18.311], [1.65, 7.066, 15.74], [1.99, 9.568, 15.199], [4.096, 2.267, 18.553], [6.316, 8.536, 14.981], [1.322, 1.739, 15.814], [8.853, 0.168, 15.883]]}, "run_times": ["melt and quench of 2 cells with the learned potential PET-MAD, 64 runs (164 atoms): 3,528 to 5,524 s each on 4 vCPUs (AMD EPYC).", "r²SCAN relaxation, 128 runs (164 atoms): 132 to 892 s each on 16 vCPUs (AMD EPYC, Intel Xeon).", "HSE06 single point, 4 runs (164 atoms): 434 to 742 s each on 16 vCPUs (AMD EPYC, Intel Xeon)."]}